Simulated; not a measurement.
{"formula": "Rb2PaW3O12", "space_group": "R-3m", "property": "magnetic ground state among collinear orders", "method": {"name": "r²SCAN", "program": "dft", "known_error": "On compounds of Ce, Yb and the actinides in our tests, it told rightly whether a magnet has a net moment or is an antiferromagnet in 29 of 41, and gave moments to 30 of 43 that have no magnetic order. Its competing phases and elements may have used any of our builds. Put on one zero, their energies agreed within 0.13 meV per atom in nine of ten, but about one magnetic run in fifty ended in another state."}, "notes": ["The values leave out spin–orbit coupling.", "Few compounds of Pa have been made, so a missing competing phase is likelier than usual."], "values": {"magnetic_order": "none", "kind_of_order_is_decided_in_this_method": true, "net_moment_μB_per_formula_unit": 0.0}, "structure": {"cell": {"a": 7.341, "c": 18.838}, "sites": [["Rb", "6c", 0, 0, 0.373], ["Pa", "3a", 0, 0, 0], ["W", "9d", 0.5, 0, 0.5], ["O", "18h", 0.1222, 0.8778, 0.1787], ["O", "18h", 0.1405, 0.8595, 0.934]], "relaxed_in": "r²SCAN", "starting_structure": "a calculated one from the Alexandria database"}, "ground_state": {"method": "r²SCAN", "program": "dft", "energy_above_hull_meV_per_atom": 46}, "notes_on_the_results": {"notes": ["No lower state came from starting with parallel or opposed spins. The first, coarse run had moments, which died in the relaxation.", "The ground state's Fermi level lies about 0.2 eV above a gap of about 2.5 eV, with 1 electron between them for every 18 atoms."]}}